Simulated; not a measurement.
{"property": "capture of carriers at a defect's level", "host": "4H-SiC", "formula": "SiC", "space_group": "P6_3mc", "defect": "S on a site of C next to S on a site of C", "symbol": "S_C–S_C", "level": "(+2/+1)", "lies_on": "the hexagonal site of C and the quasi-cubic site of C", "series": ["Capture at the levels of S_C–S_C in 4H-SiC", "Capture at the (+2/+1) level of S_C in 4H-SiC, alone and with a neighbouring defect"], "method": "Every value is calculated by DFT, and not measured, in our plane-wave PAW DFT code. Each is under its method's name: the screened hybrid HSE06; DD-r²SCAN, which is r²SCAN with a share of 1/ε∞ = 0.151 of unscreened exact exchange; the middle-range hybrid HISS; or plain r²SCAN, whose gap is too narrow. The cell has 160 sites, on r²SCAN's lattice, with a shifted 2×2×2 k-mesh and smooth cutoffs centred on 390 eV (HSE06, DD-r²SCAN, HISS and r²SCAN). Each charge's start came from a search of many sites, shapes and spins in r²SCAN and HSE06, on an earlier build. HSE06 relaxed those starts. To find two states that a downhill path joins, one charge's structure is then given the other charge and relaxed. Each method relaxed both states at those spins, and followed each along the line through the minima, with closed shells kept unpolarised. Lower electronic states were searched for at both minima's structures, and not at the other points. The points take a looser SCF tolerance than the default, which moved a test's energy by under 0.2 meV. Where the carrier leaves its orbital on the defect, the difference of the two curves is extended as a straight line. Levels have Kumagai and Oba's correction (Phys. Rev. B 89, 195205), and count from that method's own band edges. The ions beyond the cell are added, as a second vibration that a point charge displaces, to the relaxation energies, Huang–Rhys factors, light, barriers and cross-sections. Cross-sections follow Alkauskas, Yan and Van de Walle (Phys. Rev. B 90, 075202), on each method's anharmonic curves. All take HSE06's electron–phonon coupling with the bands within 26 meV of the edge, uncorrected for the cell's charge, and a point charge's Sommerfeld factor at HSE06's harmonic mean mass. That analysis is by our own code. There is no spin–orbit coupling, dispersion term, vibrational entropy or narrowing of the gap by vibrations.", "lab_check": {"result": "This kind missed most of the marks that were set before it was compared with measurements. Only its levels passed. The figures are HSE06's, mostly for Si, Ge and GaN, and no gate oxide or silicon nitride was checked.", "levels": "Passed in HSE06 and DD-r²SCAN, and missed in the other two. 55 of 57 were found, and missed by 0.13 eV on average (10% of the gap), and by up to 0.67. DD-r²SCAN's missed by 0.13, HISS's by 0.18 and r²SCAN's by 0.28. Differences within a host missed by 0.14 eV, which is 90% of their mean size, though those over 0.2 eV had the right sign in 93% of pairs. The only three in oxides (Ga₂O₃ and ZnO) were all about 0.4 eV too shallow (34 to 71% of their depth). HSE06's gaps of GaN and AlN are 8% too narrow, and the other hybrids' 5 to 16% too wide. Oxides' gaps may be further off.", "relaxation_energies": "Missed. 20 were too large by 0.17 eV on average (53% of the measured mean), as an offset and not a factor, and the other hybrids' were larger still. In GaN about 0.07 eV of that comes from how the measured ones are defined. Changes within a host were good to 28%, and those over 0.1 eV had the right sign in 96% of pairs. Ten phonon energies were 37% too low, largely as they leave out the ions beyond the cell.", "light": "Missed. All 16 energies were too low, by 0.45 eV on average (17%; DD-r²SCAN's missed by 12% and HISS's by 11%) and by up to 1.3 in ZnO, though changes over 0.2 eV within a host all had the right sign. Ten widths in GaN were within 11% on average, but their order was unreliable.", "cross_sections": "Missed badly. 30 of 44 got a value. The 16 that release under three times their relaxation energy were off by a median factor of 10, and by up to 10⁵. The other 14 were off by a median factor of about 6,000, and by up to 10¹⁰ or more, nearly all too low, as were all 7 at attractive centres.", "barriers": "Missed. The cross-sections' own had a value for only 11, which missed by 0.02 eV on average, or as much as their size. Of the 16 classical barriers on the curves, 8 were under 0.1 eV, and the rest were 0.12 to 2.3 eV. So a high barrier or a small cross-section here doesn't show that the real capture is slow."}, "known_error": "A random sample, of 69 levels of 25 defects, was repeated in HSE06 in a cell about twice as large, at one k-point. In gaps over 2 eV the levels moved by 0.3% of the gap on average, the relaxation energies by 1.5% of their mean and the barriers by 5% of theirs. In narrower gaps those were 1.3%, 7% and 27%, the last mostly in a few cases. Cross-sections typically moved under twofold, but at worst by over 10⁵ (in Ge). By the later, fuller set of those repeats, about one in nine distances between the minima, and one in seven Huang–Rhys factors, moved by 10% or more. Searching 26 crossings in all coordinates changed their barriers by about 20% of their mean, and lowered 5 by over 0.1 eV. In a small cell, VASP's HSE06 repeated 172 sums of the two relaxation energies to 0.3% of their mean in the wider gaps, and to 0.5% in the narrower. In one more it ended in another electronic state, and was 55% higher. A barrier that rests on an extended curve is rough. Searching 61 defects again, with three times the random moves, found a lower state at 7 of their 183 stable charges (4%).", "definitions": "Q is the mass-weighted distance along the straight line from the higher charge's minimum (x = 0) to the lower's (x = 1). A charge's relaxation energy is its energy at the other's structure above its own minimum. Its phonon energy is from the cell's curvature along Q about that minimum, and its Huang–Rhys factor counts the phonons in its relaxation. A barrier on the curves is the least classical energy at which the two states meet, with the carrier at its band's edge. Tunnelling or a crossing off the line can make a real activation energy far lower, and a repulsive centre's field adds to it. Marcus's is (released − λ)²/4λ, for the mean relaxation energy λ, where the two are within twofold. A capture is inverted if it releases more than the final charge's relaxation energy. Light's energies are vertical ones, between the level and that band's edge. They're given where they lie in the gap and both charges keep the carrier on the defect, and don't show that it glows. A width is at half height, for a Gaussian. It takes one vibration along the line for all those in the cell, and so is narrower than they would give wherever soft and stiff ones both take part. A cross-section is for direct capture by many phonons alone, into one final structure, and is the coefficient over √(3kT/m), with the density-of-states mass. It leaves out capture through excited or hydrogen-like states, other vibrations, Auger capture and light, so a real one can be far larger. The carrier is taken to be in its band, though many oxides trap holes by themselves. A host's atom between the sites, with an empty site beside it, has sometimes just swung aside by about 1 Å, with its bonds whole. A small v is a vacancy.", "notes_with_values_in_HSE06_unless_they_name_another_method": ["Some of these results are doubtful; see the notes after them."], "band_gap_eV": {"HSE06": 3.14, "DD-r²SCAN": 3.5, "HISS": 3.68, "r²SCAN": 2.61}, "level_above_valence_band_eV": {"HSE06": 2.53, "DD-r²SCAN": 2.63, "HISS": 2.95, "r²SCAN": 2.04}, "distance_between_the_minima_u½Å": {"HSE06": 1.27, "DD-r²SCAN": 1.38, "HISS": 1.39, "r²SCAN": 1.28}, "longest_move_of_an_atom_Å": {"HSE06": 0.2, "DD-r²SCAN": 0.21, "HISS": 0.22, "r²SCAN": 0.2}, "part_of_each_relaxation_energy_from_ions_beyond_the_cell_eV": 0.09, "states": [{"charge": 2, "net_spin_μB": 0, "structure_in_HSE06": "One S lies on a 4-fold site of C, with 4 Si at 2.16 to 2.54 Å. One S lies on a 4-fold site of C, with 4 Si at 2.11 to 2.18 Å. Those two atoms are 3.05 Å apart. Of the host's other atoms, these have drawn together: Si–Si from 3.08 to 2.43 Å and Si–Si from 3.08 to 2.45 Å.", "relaxation_energy_eV": {"HSE06": 0.54, "DD-r²SCAN": 0.66, "HISS": 0.7, "r²SCAN": 0.53}, "phonon_energy_meV": {"HSE06": 50, "DD-r²SCAN": 52, "HISS": 54, "r²SCAN": 50}, "Huang_Rhys_factor": {"HSE06": 9.8, "DD-r²SCAN": 12.0, "HISS": 12.0, "r²SCAN": 9.5}}, {"charge": 1, "net_spin_μB": 1, "structure_in_HSE06": "One S lies on a 4-fold site of C, with 4 Si at 2.17 to 2.55 Å. One S lies on a 4-fold site of C, with 4 Si at 2.12 to 2.30 Å. Those two atoms are 3.03 Å apart. Of the host's other atoms, these have drawn together: Si–Si from 3.08 to 2.42 Å and Si–Si from 3.08 to 2.44 Å.", "relaxation_is_a_rough_one_from_an_extended_curve_in": "HSE06, DD-r²SCAN, HISS and r²SCAN", "relaxation_energy_eV": {"HSE06": 0.3, "DD-r²SCAN": 0.44, "HISS": 0.42, "r²SCAN": 0.32}, "phonon_energy_meV": {"HSE06": 39, "DD-r²SCAN": 45, "HISS": 45, "r²SCAN": 40}, "Huang_Rhys_factor": {"HSE06": 6.2, "DD-r²SCAN": 8.6, "HISS": 8.0, "r²SCAN": 6.6}}], "electron_capture": {"reaction": "S_C–S_C(+2) + e⁻ → S_C–S_C(+1)", "centre": "attractive", "energy_released_eV": {"HSE06": 0.61, "DD-r²SCAN": 0.87, "HISS": 0.74, "r²SCAN": 0.57}, "barrier_rests_on_an_extended_curve_in": "HSE06, DD-r²SCAN, HISS and r²SCAN", "barrier_on_the_curves_eV": {"HISS": 0.09, "r²SCAN": 0.06}, "Marcus's_barrier_eV": {"HSE06": 0.02, "DD-r²SCAN": 0.04, "HISS": 0.01, "r²SCAN": 0.01}, "absorbed_light_that_frees_the_carrier_eV": {"HSE06": 1.15, "DD-r²SCAN": 1.53, "HISS": 1.44, "r²SCAN": 1.1}, "doubts_on_the_cross_section": "A value over 1.2e-13 cm² passes what s-wave scattering allows at 300 K, so it only shows that the capture is very fast.", "direct_multiphonon_cross_section_at_300_K_cm²": {"HSE06": 3.1e-13, "DD-r²SCAN": 1.6e-13, "HISS": 4e-13, "r²SCAN": 5.9e-13}, "its_range_among_the_hybrids_in_decades": 0.4, "in_HSE06": {"coupling_eV_per_u½Å": 0.16, "coupling_taken_at": "S_C–S_C(+1)", "Sommerfeld_factor_at_300_K": 19.0, "coefficient_at_300_K_cm³_per_s": 6.1e-06, "cross_section_cm²": {"150 K": 5.4e-13, "450 K": 2.5e-13}, "its_activation_energy_near_300_K_eV": -0.02}}, "hole_capture": {"reaction": "S_C–S_C(+1) + h⁺ → S_C–S_C(+2)", "centre": "repulsive", "energy_released_eV": {"HSE06": 2.53, "DD-r²SCAN": 2.63, "HISS": 2.95, "r²SCAN": 2.04}, "barrier_rests_on_an_extended_curve_in": "HSE06 and HISS", "barrier_on_the_curves_eV": {"HSE06": "over 0.6", "DD-r²SCAN": "not found, as the level stops moving", "HISS": "over 0.6", "r²SCAN": "not found, as too few points count"}, "Marcus's_barrier_eV": {"HSE06": "over 2.5", "DD-r²SCAN": 1.96, "HISS": "over 2.5", "r²SCAN": 1.52}, "emitted_light_eV": {"HSE06": 1.99, "DD-r²SCAN": 1.97, "HISS": 2.24, "r²SCAN": 1.51}, "its_width_at_0_K_eV": {"HSE06": 0.44, "DD-r²SCAN": 0.46, "HISS": 0.49, "r²SCAN": 0.41}, "no_cross_section": "The curves give none."}, "agreement_between_methods": {"the_level_lies": {"in the gap's upper half": "HSE06, DD-r²SCAN, HISS and r²SCAN"}, "the_electron's_capture_is": {"inverted": "HSE06, DD-r²SCAN, HISS and r²SCAN"}, "the_hole's_capture_is": {"inverted": "HSE06, DD-r²SCAN, HISS and r²SCAN"}, "range_of_λ_among_the_hybrids_as_percent_of_its_mean": 27}, "atoms_in_HSE06": {"orbital_that_takes_the_carrier": "By Löwdin's projections at x = 0.5 and one k-point, which can make like atoms differ, it has 18% on Si4 (mostly p), and 25% on the half of the atoms that is furthest from the defect.", "bonds_and_near_distances_that_change_most_Å_from_+2_to_+1": ["Si4–S2 2.176 → 2.295", "C3–Si11 1.863 → 1.889", "Si12–C4 1.868 → 1.894", "C2–Si10 1.860 → 1.885", "Si8–C1 1.900 → 1.876", "C1–Si9 1.898 → 1.875"], "columns": "atom | place at x = 0, in Å from the defect's middle | move to x = 1, in Å | moments at x = 0 and 1, in μB | Bader charges likewise", "nearest_atoms": ["S1 | 0.00 -0.84 -1.27 | 0.00 0.00 0.00 | 0.00 0.00 | -1.56 -1.56", "S2 | 0.00 0.84 1.27 | 0.00 -0.07 0.03 | 0.00 0.02 | -1.73 -1.67", "Si1 | 0.00 1.63 -0.68 | 0.00 -0.01 0.04 | 0.00 0.00 | 2.00 1.97", "Si2 | -1.73 -1.94 -0.57 | -0.01 0.00 0.00 | 0.00 0.01 | 2.85 2.85", "Si3 | 1.73 -1.93 -0.57 | 0.01 0.00 0.00 | 0.00 0.01 | 2.85 2.85", "Si4 | 0.00 -1.21 1.99 | 0.00 -0.18 0.07 | 0.00 0.20 | 2.81 2.52", "Si5 | -1.77 1.88 1.99 | 0.02 -0.01 -0.01 | 0.00 0.01 | 2.84 2.84", "Si6 | 0.00 -0.92 -3.44 | 0.00 0.00 0.01 | 0.00 0.00 | 2.86 2.86", "Si7 | 1.78 1.89 1.99 | -0.02 -0.01 -0.01 | 0.00 0.01 | 2.85 2.84", "C1 | 0.00 -0.95 3.81 | 0.00 0.03 0.03 | 0.00 0.04 | -2.85 -2.90", "Si8 | 1.55 -0.04 4.42 | -0.01 0.01 0.00 | 0.00 0.02 | 2.86 2.86", "Si9 | -1.55 -0.05 4.42 | 0.01 0.01 0.00 | 0.00 0.02 | 2.86 2.86", "Si10 | 1.56 -3.64 1.91 | -0.02 0.02 0.01 | 0.00 0.06 | 2.88 2.85", "Si11 | -1.56 -3.65 1.91 | 0.02 0.02 0.01 | 0.00 0.06 | 2.87 2.85", "Si12 | 0.00 -2.74 4.44 | 0.00 0.01 -0.04 | 0.00 0.06 | 2.86 2.84", "C2 | 3.08 -4.48 1.26 | -0.01 0.00 0.00 | 0.00 0.01 | -2.86 -2.86", "C3 | -3.09 -4.50 1.25 | 0.01 0.00 0.00 | 0.00 0.01 | -2.86 -2.86", "C4 | 0.01 -2.71 6.31 | 0.00 0.00 -0.01 | 0.00 0.01 | -2.86 -2.86"]}, "curves_in_HSE06": {"columns": "x | Q in u½Å | the cell's energy in eV above its own minimum, of S_C–S_C(+2) | of S_C–S_C(+1). Brackets mark a point that the curve leaves out, as one charge's electrons are changing their state there or before it, and a dash one that wasn't obtained.", "points": ["-2.19 | -2.79 | 2.611 | –", "-1.63 | -2.07 | 1.409 | (1.652)", "-1.08 | -1.38 | 0.609 | (0.863)", "-0.54 | -0.69 | 0.147 | (0.395)", "0.00 | 0.00 | 0.000 | (0.187)", "0.25 | 0.32 | 0.030 | 0.119", "0.50 | 0.64 | 0.119 | 0.060", "0.75 | 0.96 | 0.262 | 0.017", "1.00 | 1.27 | 0.454 | 0.000", "1.74 | 2.22 | (1.199) | 0.198", "2.26 | 2.87 | (1.806) | 0.615", "2.89 | 3.69 | (2.700) | (1.089)", "4.27 | 5.45 | – | (4.028)"]}, "host_crystal": {"primitive_cell_Å": ["3.0779 0.0000 0.0000", "-1.5390 2.6655 0.0000", "0.0000 0.0000 10.0772"], "supercell_matrix": [[0, 4, 0], [2, -1, -1], [-5, -2, 0]], "nearest_image_Å": 12.3, "means_over_directions_in_r²SCAN": {"optical_permittivity": 6.64, "static_permittivity": 10.0, "mean_longitudinal_optical_phonon_meV": 121}, "masses_of_one_band_and_valley_in_HSE06": {"electron": {"density_of_states": 0.35, "harmonic_mean": 0.34}, "hole": {"density_of_states": 1.6, "harmonic_mean": 0.68}}}, "notes_on_the_results": {"notes_with_values_in_HSE06_unless_they_name_another_method": ["In the search for starts this pair at +2 lay above its separated parts at every Fermi level, so there it isn't bound, and would last only while they can't move.", "In DD-r²SCAN the level stops moving along the line before it reaches the valence band. An excited state, which an extended curve may follow, or other motions could still take it there, so this doesn't show that holes are captured slowly."]}, "run_times": ["HSE06 relaxation and search for lower electronic states in our DFT code, 3 runs (160 atoms): 21 to 29 s each on one H100.", "HSE06 in our DFT code: both charges' relaxations, the points of both curves, and the searches for lower electronic states (160 atoms): 160 s on one H100.", "HSE06 relaxation of the perfect supercell, and band edges in the primitive cell, in our DFT code (160 atoms): 12 s on one H200.", "HSE06 electron–phonon couplings with the band edges in our DFT code (160 atoms): 70 s on one H100.", "DD-r²SCAN in our DFT code: both charges' relaxations, the points of both curves, and the searches for lower electronic states (160 atoms): 271 s on one H100.", "DD-r²SCAN relaxation of the perfect supercell, and band edges in the primitive cell, in our DFT code (160 atoms): 15 s on one H100.", "HISS in our DFT code: both charges' relaxations, the points of both curves, and the searches for lower electronic states (160 atoms): 190 s on one H100.", "HISS relaxation of the perfect supercell, and band edges in the primitive cell, in our DFT code (160 atoms): 33 s on one H200.", "r²SCAN in our DFT code: both charges' relaxations, the points of both curves, and the searches for lower electronic states (160 atoms): 1,066 s on 32 vCPUs (Intel Xeon 6975P-C).", "r²SCAN relaxation of the perfect supercell, and band edges in the primitive cell, in our DFT code (160 atoms): 17 s on 32 vCPUs (AMD EPYC)."]}